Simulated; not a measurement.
{"title": "CBr₄(g) → CBr₃* + Br*, at two bonded surface atoms (bare Al and bare Sb) on AlSb(110)", "sort": "dissociative adsorption", "process": "epitaxy on AlSb from the vapour, or its doping, pretreatment or contamination", "equation": "CBr₄(g) → CBr₃* + Br*", "surface": "AlSb(110): unreconstructed, and the face of cleavage rather than the usual one of growth. It is clean. The site is two bonded surface atoms (Al and Sb), which are bare. In the equation, * marks a group on the surface.", "molecules": ["carbon tetrabromide"], "series": [{"series": "dissociative adsorption, as the crystal changes (reaction: CBr₄(g) → CBr₃* + Br*; face: (110); cover of the other sites: none; site: two bonded surface atoms)", "what_changes": "the crystal", "here": "AlSb, at two bonded surface atoms (bare Al and bare Sb)"}, {"series": "dissociative adsorption, as the reaction changes (crystal: AlSb; face: (110); cover of the other sites: none; at two bonded surface atoms (bare Al and bare Sb))", "what_changes": "the reaction", "here": "CBr₄(g) → CBr₃* + Br*"}], "method": {"slab": "The slab has 5 atomic layers, and was built at the bulk's r²SCAN+rVV10 lattice constants. Its lowest layer is held, as is the underside's ending of H. The top's reconstruction and cover were chosen, and weren't tested against others. For this record DFT relaxed all but the 24 held atoms of the slab's 72 (Al₃₀Sb₃₀H₁₂), in a periodic cell of 13.06 by 12.32 Å at 90° (1.61 nm²) that is 30 Å high.", "dft": "Plane-wave PAW DFT in our DFT code, with a cutoff of 510 eV (around which the plane waves fade out), a 2×2 mesh of k-points shifted from Γ by 0.5 and 0.5 of a step, Gaussian smearing of 0.02 eV and a dipole correction. Each gas is one molecule in a box, at the same cutoff. Structures were converged on r²SCAN+rVV10's own forces, to 0.03 eV/Å unless a doubt says otherwise, by our optimiser, in which a learned potential only chooses the next point. Each energy is then a single point with a search for lower electronic states, magnetic ones included. The values in HSE06-D3(BJ), rev-vdW-DF2 and RPBE are such single points on r²SCAN+rVV10's structures, and not those methods' own minima or saddles. RPBE has no dispersion term, so can put a state that dispersion binds, as it does a large adsorbed molecule, far too high.", "search": "Paths were searched with the potential PET-MAD (PET-MAD-S 1.6, learned from r²SCAN without spin), with D3(BJ) added. From 2 choices of reacting atoms it relaxed 324 poses with the bonds half made, tried to climb from 5 of them to saddles, and drove the bonds from 30 other starts, and found 9 paths, repeats included. The choices were of these sorts: CBr₃ goes to the Al atom and Br to the Sb atom; CBr₃ goes to the Sb atom and Br to the Al atom. 2 of the lowest paths were then tried in DFT. The record gives one that runs downhill from the gas if there is one, and otherwise the lowest, preferring those without side reactions. Each saddle has a negative curvature in DFT, and was followed down on both sides. A lower path, or another reaction altogether, may exist. Any barrier between the gas and the path's start wasn't searched for in DFT.", "zero_point_terms": "They are harmonic, from the vibrations of 11 atoms at and around the reacting bonds, with all the others held. Each is for r²SCAN+rVV10's own states, and needn't suit a method whose value is between others. ", "warnings": "The optimiser's points go through the program's interface for dynamics, which can warn of a trajectory's energy whenever the search jumps to an unrelated structure. A real change of electronic state at a given structure shows against its single point, and is then listed as a doubt."}, "known_errors": ["This sort of step missed our check against measurements. Against 3 measured activation energies of hydrides' and HCl's sticking on Si(001) and Ge(001), with zero-point terms added and the lowest of our mechanisms for each, r²SCAN+rVV10 was off by 0.33 eV on average (98% of their mean size), and too low in each. On the same structures the error was 0.26 eV (77%) in HSE06-D3(BJ), 0.21 eV (62%) in rev-vdW-DF2, 0.19 eV (57%) in RPBE. An apparent activation energy of sticking is only a rough measure of the saddle's energy from the gas.", "In 94 random steps of this kind, a second search with two to four times the tries found a path more than 0.1 eV lower, or one with no barrier, in 6, where barriers averaged 1.0 eV. Six slower ones hadn't ended, and neither search can find a mechanism that wasn't among its routes.", "On our structures, mostly of non-metals, VASP's single points repeated 133 of r²SCAN+rVV10's barriers to 0.008 eV on average (1% of their mean size), and 159 reaction energies to 0.012 eV (1%). A finer k-mesh moved such values by under 0.01 eV on average (under 1%), and by 0.17 eV at most.", "Energies are electronic ones, extrapolated to no smearing, with no zero-point, thermal or entropy terms and no spin–orbit coupling. They hold for this slab and coverage, and the slab's size wasn't varied for this case."], "reacting_bonds": {"site_and_mechanism": "CBr₃ goes to the Sb atom and Br to the Al atom", "bonds_to_form": ["C73–Sb4", "Br74–Al8"], "bonds_to_break": ["C73–Br74"]}, "outcome": "Three saddles were found on the path.", "values": [{"quantity": "barrier", "definition": "The energy of saddle 1 less that of the path's start. It's the path's largest rise from a minimum to a later saddle. In HSE06-D3(BJ) and RPBE, another of the path's saddles or minima gives a larger value, which is the one given.", "eV": {"r²SCAN+rVV10": 0.24, "HSE06-D3(BJ)": 0.23, "rev-vdW-DF2": 0.22, "RPBE": 0.3}, "agreement": "The slab's 3 methods with dispersion span 0.02 eV, or 8% of r²SCAN+rVV10's value.", "zero_point_term_to_add_eV": {"r²SCAN+rVV10": 0.0}}, {"quantity": "saddle's energy from the gas", "definition": "The energy of saddle 1 less that of the reactants apart. It's negative where the saddle lies below the gas's level. In HSE06-D3(BJ) and RPBE, another of the path's saddles or minima gives a larger value, which is the one given.", "eV": {"r²SCAN+rVV10": -0.5, "HSE06-D3(BJ)": -0.62, "rev-vdW-DF2": -0.48, "RPBE": 0.36}, "agreement": "The slab's 3 methods with dispersion agree on the sign, and span 0.14 eV, or 28% of r²SCAN+rVV10's value. RPBE, without dispersion, has the opposite sign to r²SCAN+rVV10.", "zero_point_term_to_add_eV": {"r²SCAN+rVV10": 0.0}}, {"quantity": "reverse barrier", "definition": "The energy of saddle 1 less that of the path's end. It's the largest such rise on the way back from the path's end. In HSE06-D3(BJ) and RPBE, another of the path's saddles or minima gives a larger value, which is the one given.", "eV": {"r²SCAN+rVV10": 2.24, "HSE06-D3(BJ)": 2.34, "rev-vdW-DF2": 2.06, "RPBE": 1.83}, "agreement": "The slab's 3 methods with dispersion span 0.28 eV, or 12% of r²SCAN+rVV10's value.", "zero_point_term_to_add_eV": {"r²SCAN+rVV10": 0.01}}, {"quantity": "largest rise", "definition": "Each method's own largest rise from one state to a later one, between the reactants and the products, among the states that it calculated. In r²SCAN+rVV10 it's from the path's start to saddle 1.", "eV": {"r²SCAN+rVV10": 0.24, "HSE06-D3(BJ)": 0.23, "rev-vdW-DF2": 0.22, "RPBE": 0.36}, "agreement": "The slab's 3 methods with dispersion span 0.02 eV, or 8% of r²SCAN+rVV10's value.", "zero_point_term_to_add_eV": {"r²SCAN+rVV10": 0.0}}, {"quantity": "adsorption energy", "definition": "The energy of the path's start less that of the reactants apart. It's negative where the gas binds, before it reacts. Only places near the reacting sites were searched.", "eV": {"r²SCAN+rVV10": -0.74, "HSE06-D3(BJ)": -0.86, "rev-vdW-DF2": -0.7, "RPBE": 0.06}, "agreement": "The slab's 3 methods with dispersion agree on the sign, and span 0.16 eV, or 22% of r²SCAN+rVV10's value. RPBE, without dispersion, has the opposite sign to r²SCAN+rVV10.", "zero_point_term_to_add_eV": {"r²SCAN+rVV10": 0.0}}, {"quantity": "reaction energy", "definition": "The energy of the path's end less that of the reactants apart. It's negative where the step releases energy. The product is the minimum in which this path ends, and may not be the lowest.", "eV": {"r²SCAN+rVV10": -2.74, "HSE06-D3(BJ)": -2.96, "rev-vdW-DF2": -2.54, "RPBE": -1.47}, "agreement": "The slab's 3 methods with dispersion agree on the sign, and span 0.42 eV, or 15% of r²SCAN+rVV10's value. RPBE, without dispersion, has the same sign as r²SCAN+rVV10.", "zero_point_term_to_add_eV": {"r²SCAN+rVV10": -0.01}}], "rate_constants": {"about": "log₁₀ of rates in s⁻¹ over one saddle at one site, by harmonic transition-state theory. Each takes its method's energies, and r²SCAN+rVV10's quantum vibrations of the atoms that the zero-point terms cover, with those under 50 cm⁻¹ raised to that. The spread is that of the methods with dispersion. It isn't the whole error, since tunnelling, other paths, anharmonic motion and the other atoms' entropy are left out. None is given where a barrier is too low for the theory, or from a molecule that the method binds by under 3kT. They haven't been checked against measurements, and aren't rates of growth or etching.", "tables": [{"of": "From the gas over saddle 1. It's for a free site and an ideal gas at 1 Torr, and holds while adsorbed molecules mostly desorb again. None is given where they would mostly fill the site. In HSE06-D3(BJ) and RPBE another saddle or minimum gives a larger rise, so there the step is probably slower.", "rates": [{"celsius": 400, "log10_per_second": {"r²SCAN+rVV10": 4.1, "HSE06-D3(BJ)": null, "rev-vdW-DF2": 3.9, "RPBE": -0.8}}, {"celsius": 550, "log10_per_second": {"r²SCAN+rVV10": 3.6, "HSE06-D3(BJ)": null, "rev-vdW-DF2": 3.4, "RPBE": -0.5}}, {"celsius": 700, "log10_per_second": {"r²SCAN+rVV10": 3.2, "HSE06-D3(BJ)": 4.1, "rev-vdW-DF2": 3.1, "RPBE": -0.2}, "spread_in_decades": 1.0}]}, {"of": "From the path's start over saddle 1. The molecule can desorb instead, so this doesn't rank gases by how readily they react. In HSE06-D3(BJ) and RPBE another saddle or minimum gives a larger rise, so there the step is probably slower. ", "rates": [{"celsius": 400, "log10_per_second": {"r²SCAN+rVV10": 10.4, "HSE06-D3(BJ)": 10.8, "rev-vdW-DF2": 10.5, "RPBE": null}, "spread_in_decades": 0.4}, {"celsius": 550, "log10_per_second": {"r²SCAN+rVV10": 10.7, "HSE06-D3(BJ)": 11.0, "rev-vdW-DF2": 10.8, "RPBE": null}, "spread_in_decades": 0.3}, {"celsius": 700, "log10_per_second": {"r²SCAN+rVV10": 10.9, "HSE06-D3(BJ)": 11.2, "rev-vdW-DF2": 11.0, "RPBE": null}, "spread_in_decades": 0.3}]}, {"of": "Backwards from the path's end over saddle 1. In HSE06-D3(BJ) and RPBE another saddle or minimum gives a larger rise, so there the step is probably slower.", "rates": [{"celsius": 400, "log10_per_second": {"r²SCAN+rVV10": -5.0, "HSE06-D3(BJ)": -5.4, "rev-vdW-DF2": -3.6, "RPBE": -0.4}, "spread_in_decades": 1.8}, {"celsius": 550, "log10_per_second": {"r²SCAN+rVV10": -2.0, "HSE06-D3(BJ)": -2.3, "rev-vdW-DF2": -0.8, "RPBE": 1.8}, "spread_in_decades": 1.5}, {"celsius": 700, "log10_per_second": {"r²SCAN+rVV10": 0.2, "HSE06-D3(BJ)": -0.1, "rev-vdW-DF2": 1.1, "RPBE": 3.4}, "spread_in_decades": 1.2}]}]}, "notes": ["Where two minima follow each other on the path, the saddle between them wasn't located. They can differ in conformation or in bonding.", "In the potential, 1 of the 9 paths that were found reached the product with no saddle."], "states": {"about": "All of these are r²SCAN+rVV10's, unless a key names another method. An atom's number is its place in the cell, and a bonded neighbour is any atom within about 1.3 times the sum of the covalent radii, which at a saddle can be a mere contact. Energies count from the surface before the step, with any arriving gas far away. An imaginary wavenumber is from DFT's curvature along a direction that the optimiser's model gave, so its size is a lower limit. Atoms' moments are Hirshfeld's. A slab's gap and edges are those of the whole thin slab at its k-points, surface states and underside included, so they aren't the material's own. Those points omit Γ, so they can overstate even the slab's gap, and serve only to compare states. Where a molecule has no bound empty level, its LUMO is a state of its box. The dipole is the whole cell's, and is positive where its positive end is on top.", "in_order": [{"state": "the surface before the step", "is": "a minimum", "bonded_neighbours_Å": {"Sb4": "Al7 2.64, Al8 2.64, Al16 2.68", "Al8": "Sb20 2.63, Sb5 2.64, Sb4 2.64"}, "bader_charges_e": {"Sb4": -1.59, "Al8": 1.65}, "gap_eV": {"r²SCAN+rVV10": 1.44, "HSE06-D3(BJ)": 1.76}, "band_edges_from_the_vacuum_eV": {"r²SCAN+rVV10": {"highest_filled": -5.35, "lowest_empty": -3.91}, "HSE06-D3(BJ)": {"highest_filled": -5.51, "lowest_empty": -3.74}}, "dipole_e_Å": 0.14}, {"state": "the arriving gas", "is": "a molecule of CBr₄", "lengths_Å": {"C73–Br74": 1.94}, "bonded_neighbours_Å": {"C73": "Br74 1.94, Br75 1.94, Br77 1.94, Br76 1.94", "Br74": "C73 1.94"}, "bader_charges_e": {"C73": -0.02, "Br74": 0.01}, "homo_lumo_gap_eV": {"r²SCAN+rVV10": 3.76, "HSE06-D3(BJ)": 4.81}}, {"state": "the path's start", "is": "a minimum", "energy_eV": -0.74, "lengths_Å": {"C73–Sb4": 4.58, "Br74–Al8": 4.09, "C73–Br74": 2.03}, "bonded_neighbours_Å": {"Sb4": "Al7 2.63, Al16 2.66, Al8 2.66", "Al8": "Br75 2.57, Sb4 2.66, Sb20 2.69, Sb5 2.69", "C73": "Br76 1.92, Br77 1.93, Br74 2.03, Br75 2.08", "Br74": "C73 2.03, Sb10 2.96"}, "bader_charges_e": {"Sb4": -1.57, "Al8": 1.76, "C73": -0.07, "Br74": -0.08, "sum over the atoms from the gas": -0.44}, "gap_eV": {"r²SCAN+rVV10": 1.43, "HSE06-D3(BJ)": 1.78}, "dipole_e_Å": 0.15, "other_bonds_since_the_reactants": "Al8–Br75 and Sb10–Br74 formed"}, {"state": "saddle 1", "is": "a saddle", "energy_eV": -0.5, "lengths_Å": {"C73–Sb4": 4.39, "Br74–Al8": 3.35, "C73–Br74": 2.0}, "angles_deg": {"Br74–C73–Sb4": 69, "C73–Br74–Al8": 103}, "imaginary_wavenumber_per_cm": 28, "bonded_neighbours_Å": {"Sb4": "Al7 2.64, Al8 2.65, Al16 2.67", "Al8": "Sb20 2.64, Sb4 2.65, Sb5 2.66", "C73": "Br76 1.94, Br75 1.94, Br77 1.94, Br74 2.00", "Br74": "C73 2.00"}, "bader_charges_e": {"Sb4": -1.57, "Al8": 1.67, "C73": -0.03, "Br74": -0.08, "sum over the atoms from the gas": -0.1}, "gap_eV": {"r²SCAN+rVV10": 1.46, "HSE06-D3(BJ)": 1.8}, "dipole_e_Å": 0.26}, {"state": "intermediate 1", "is": "a minimum", "energy_eV": -0.66, "lengths_Å": {"C73–Sb4": 4.31, "Br74–Al8": 2.63, "C73–Br74": 2.05}}, {"state": "intermediate 2", "is": "a minimum", "energy_eV": -0.67, "lengths_Å": {"C73–Sb4": 4.08, "Br74–Al8": 2.71, "C73–Br74": 2.04}, "other_bonds_since_the_reactants": "Al7–Br77 formed"}, {"state": "saddle 2", "is": "a saddle", "energy_eV": -0.62, "lengths_Å": {"C73–Sb4": 4.09, "Br74–Al8": 2.49, "C73–Br74": 2.32}, "angles_deg": {"Br74–C73–Sb4": 70, "C73–Br74–Al8": 117}, "imaginary_wavenumber_per_cm": 239, "bonded_neighbours_Å": {"Sb4": "Al16 2.63, Al7 2.64, Al8 2.67", "Al8": "Br74 2.49, Sb20 2.67, Sb4 2.67, Sb5 2.69", "C73": "Br75 1.89, Br76 1.90, Br77 2.00, Br74 2.32", "Br74": "C73 2.32, Al8 2.49"}, "bader_charges_e": {"Sb4": -1.55, "Al8": 1.8, "C73": -0.03, "Br74": -0.42, "sum over the atoms from the gas": -0.49}, "moments_muB": {"cell": -0.02, "C73": -0.11}, "gap_eV": {"r²SCAN+rVV10": 0.05, "HSE06-D3(BJ)": 0.36}, "dipole_e_Å": 0.5, "other_bonds_since_the_reactants": "Al7–Br77 formed"}, {"state": "intermediate 3", "is": "a minimum", "energy_eV": -1.28, "lengths_Å": {"C73–Sb4": 4.06, "Br74–Al8": 2.3, "C73–Br74": 3.59}, "bonded_neighbours_Å": {"Sb4": "Al7 2.65, Al16 2.66, Al8 2.71", "Al8": "Br74 2.30, Sb5 2.66, Sb20 2.69, Sb4 2.71", "C73": "Br76 1.86, Br75 1.87, Br77 1.93", "Br74": "Al8 2.30"}, "bader_charges_e": {"Sb4": -1.31, "Al8": 1.95, "C73": -0.08, "Br74": -0.81, "sum over the atoms from the gas": -0.88}, "moments_muB": {"cell": 0.0, "Sb4": -0.62, "C73": 0.58, "Br76": 0.14, "Br75": 0.12}, "gap_eV": {"r²SCAN+rVV10": 0.64, "HSE06-D3(BJ)": 0.97}, "dipole_e_Å": 0.38, "other_bonds_since_the_reactants": "Al7–Br77 formed"}, {"state": "saddle 3", "is": "a saddle", "energy_eV": -1.21, "lengths_Å": {"C73–Sb4": 3.46, "Br74–Al8": 2.3, "C73–Br74": 4.21}, "angles_deg": {"Br74–C73–Sb4": 64, "C73–Br74–Al8": 87}, "imaginary_wavenumber_per_cm": 36, "bonded_neighbours_Å": {"Sb4": "Al7 2.66, Al16 2.67, Al8 2.73", "Al8": "Br74 2.30, Sb5 2.65, Sb20 2.68, Sb4 2.73", "C73": "Br76 1.87, Br75 1.88, Br77 1.97", "Br74": "Al8 2.30"}, "bader_charges_e": {"Sb4": -1.28, "Al8": 1.95, "C73": -0.09, "Br74": -0.82, "sum over the atoms from the gas": -0.94}, "moments_muB": {"cell": 0.0, "Sb4": -0.54, "C73": 0.5, "Br76": 0.14, "Br75": 0.12}, "gap_eV": {"r²SCAN+rVV10": 0.57, "HSE06-D3(BJ)": 0.91}, "dipole_e_Å": 0.39, "other_bonds_since_the_reactants": "Al7–Br77 formed"}, {"state": "the path's end", "is": "a minimum", "energy_eV": -2.74, "lengths_Å": {"C73–Sb4": 2.24, "Br74–Al8": 2.29, "C73–Br74": 4.67}, "bonded_neighbours_Å": {"Sb4": "C73 2.24, Al7 2.68, Al16 2.68, Al8 2.82", "Al8": "Br74 2.29, Sb5 2.65, Sb20 2.69, Sb4 2.82", "C73": "Br77 1.92, Br76 1.93, Br75 2.19, Sb4 2.24", "Br74": "Al8 2.29"}, "bader_charges_e": {"Sb4": -0.8, "Al8": 1.94, "C73": -0.27, "Br74": -0.81, "sum over the atoms from the gas": -1.45}, "gap_eV": {"r²SCAN+rVV10": 0.76, "HSE06-D3(BJ)": 1.22}, "dipole_e_Å": 0.11, "other_bonds_since_the_reactants": "Al1–Br75 formed"}]}, "structures": {"about": "Positions in Å of the reacting groups and the atoms that hold them, with the vacuum along +z. The slab is periodic in its plane, so two bonded atoms may be printed a cell apart. The minima and saddles are r²SCAN+rVV10's.", "the path's start": "Al1 -0.16 -0.45 15.53; Sb4 2.19 4.25 16.39; Sb5 6.63 4.19 16.30; Al7 0.06 5.59 15.63; Al8 4.40 5.66 15.92; Sb10 2.11 10.72 16.16; Al16 2.17 3.06 14.01; Sb20 4.37 7.58 14.05; C73 3.65 7.33 19.45; Br74 2.84 8.69 18.18; Br75 5.08 6.34 18.31; Br76 4.60 8.17 20.90; Br77 2.38 6.04 20.09", "saddle 1": "Al1 -0.02 -0.54 15.57; Sb4 2.16 4.28 16.36; Sb5 6.52 4.35 16.35; Al7 0.01 5.59 15.60; Al8 4.31 5.69 15.73; Sb10 2.20 10.53 16.30; Al16 2.18 3.03 14.00; Sb20 4.35 7.63 13.94; C73 3.52 6.62 19.82; Br74 3.40 7.77 18.20; Br75 4.81 5.20 19.54; Br76 4.06 7.73 21.31; Br77 1.76 5.86 20.17", "saddle 2": "Al1 0.00 -0.52 15.55; Sb4 2.19 4.22 16.28; Sb5 6.51 4.37 16.41; Al7 0.05 5.69 15.78; Al8 4.30 5.82 15.91; Sb10 2.20 10.57 16.31; Al16 2.19 3.04 13.93; Sb20 4.34 7.60 13.92; C73 2.00 7.29 18.97; Br74 3.99 7.41 17.80; Br75 1.94 5.62 19.86; Br76 2.12 8.79 20.15; Br77 0.43 7.56 17.77", "saddle 3": "Al1 0.03 -0.55 15.57; Sb4 2.23 4.74 15.97; Sb5 6.55 4.28 16.38; Al7 -0.18 5.84 15.81; Al8 4.61 6.07 16.11; Sb10 2.19 10.51 16.38; Al16 2.20 2.99 13.95; Sb20 4.35 7.60 13.93; C73 0.96 5.71 19.03; Br74 4.61 7.50 17.92; Br75 -0.23 4.36 19.57; Br76 2.15 6.30 20.34; Br77 0.12 7.21 18.05", "the path's end": "Al1 0.15 -0.22 15.82; Sb4 2.12 4.51 15.87; Sb5 6.53 4.27 16.40; Al7 -0.28 5.67 15.58; Al8 4.50 5.98 16.17; Sb10 2.20 10.52 16.39; Al16 2.18 2.87 13.75; Sb20 4.34 7.56 14.00; C73 1.93 3.14 17.64; Br74 4.20 7.20 18.08; Br75 0.29 1.69 17.60; Br76 3.55 2.12 17.90; Br77 1.52 4.16 19.21"}, "run_times": ["relaxations with the learned potential PET-MAD and D3(BJ) (72 atoms): 22 s on 8 vCPUs (AMD EPYC).", "search for the step's paths with the learned potential PET-MAD and D3(BJ), 2 runs (77 atoms): 3,266 to 4,904 s each on 16 vCPUs (AMD EPYC).", "r²SCAN+rVV10 relaxation in our DFT code, with the learned potential PET-MAD choosing the steps, 8 runs (72 to 77 atoms): 45 to 295 s each on 16 vCPUs (AMD EPYC, Intel Xeon).", "r²SCAN+rVV10 single point in our DFT code, with a search for lower electronic states, 23 runs (72 to 77 atoms): 114 to 1,397 s each on 16 vCPUs (AMD EPYC, AMD EPYC 9755, Intel Xeon, Intel Xeon 6975P-C).", "r²SCAN+rVV10 relaxation of a molecule in our DFT code, with the learned potential PET-MAD choosing the steps (5 atoms): 15 s on 8 vCPUs (AMD EPYC).", "r²SCAN+rVV10 single point of a molecule in our DFT code, with a search for lower electronic states (5 atoms): 13 s on 8 vCPUs (AMD EPYC).", "r²SCAN+rVV10 search for saddles and their ends in our DFT code, with the learned potential PET-MAD choosing the steps, 3 runs (77 atoms): 4,855 to 24,943 s each on 16 vCPUs (AMD EPYC, Intel Xeon).", "search for the lowest product with the learned potential PET-MAD and D3(BJ) (77 atoms): 302 s on 16 vCPUs (AMD EPYC).", "rev-vdW-DF2 single point of a molecule in our DFT code, with a search for lower electronic states (5 atoms): 54 s on 8 vCPUs (Intel Xeon).", "RPBE single point of a molecule in our DFT code, with a search for lower electronic states (5 atoms): 26 s on 8 vCPUs (Intel Xeon).", "HSE06-D3(BJ) single point of a molecule in our DFT code, with a search for lower electronic states (5 atoms): 25 s on 8 vCPUs (AMD EPYC 9755).", "ωB97M-V single point of a molecule in our DFT code, with a search for lower electronic states (5 atoms): 89 s on 8 vCPUs (AMD EPYC 9755).", "rev-vdW-DF2 single point in our DFT code, with a search for lower electronic states, 3 runs (72 to 77 atoms): 107 to 164 s each on 16 vCPUs (AMD EPYC 9755, Intel Xeon 6975P-C).", "RPBE single point in our DFT code, with a search for lower electronic states, 3 runs (72 to 77 atoms): 63 to 109 s each on 16 vCPUs (AMD EPYC, Intel Xeon 6975P-C).", "HSE06-D3(BJ) single point in our DFT code, with a search for lower electronic states (72 atoms): 571 s on 16 vCPUs (AMD EPYC).", "ωB97M-V single point in our DFT code, with a search for lower electronic states (72 atoms): 6,616 s on 16 vCPUs (Intel Xeon).", "HSE06-D3(BJ) single point in our DFT code, with a search for lower electronic states, 2 runs (77 atoms): 24 to 29 s each on one H100.", "ωB97M-V single point in our DFT code, with a search for lower electronic states, 2 runs (77 atoms): 80 to 82 s each on one H100.", "r²SCAN+rVV10 force constants by finite differences in our DFT code, 9 runs (72 to 77 atoms): 566 to 31,844 s each on 16 vCPUs (AMD EPYC, Intel Xeon, Intel Xeon 6975P-C).", "r²SCAN+rVV10 force constants by finite differences in our DFT code (5 atoms): 112 s on 8 vCPUs (AMD EPYC 9755).", "rev-vdW-DF2 single points on 6 structures in our DFT code, with a search for lower electronic states (77 atoms): 1,833 s on 16 vCPUs (Intel Xeon).", "RPBE single points on 6 structures in our DFT code, with a search for lower electronic states (77 atoms): 3,697 s on 16 vCPUs (Intel Xeon).", "HSE06-D3(BJ) single points on 6 structures in our DFT code, with a search for lower electronic states (77 atoms): 208 s on one H100."]}